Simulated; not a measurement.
{"formula": "AgAl3As2Se2", "space_group": "P-4m2", "property": "doping limits", "method": {"name": "r²SCAN supercells of the charged native defects, at one k-point, corrected for their size, and set against HSE06's band edges", "program": "VASP 6.6.1, with our DFT code for the band edges and the permittivity, and pydefect 0.10.1 for the correction", "known_error": "Where two crystals' limits differed by 0.75 eV or more, the one with the lower value had reached the higher measured carrier density in 26 of 26 p-type pairs, mostly against three oxides, and 36 of 47 n-type ones, and in wide gaps the limits can be too hopeful by 0.7 eV or more."}, "notes": ["The limits are from vacancies of Ag, Al, As and Se; interstitial Ag, Al, As and Se; the antisites Se on As, Se on Ag, Se on Al, As on Ag, As on Al, Ag on Se, Ag on As, Al on Se, Al on Ag, As on Se, Ag on Al and Al on As. Net charges are in brackets, with any spin. With its electrons paired, each is taken at its usual charges, or, if it has none, at growing charges of both signs, up to one that is too great for it, and beyond 4 only as far as its ions' full charges lead. Unpaired electrons are tried where one of those states has a level for them. A listed state needn't be the defect's stable one anywhere in the gap, and at a high charge may include carriers that the host traps beside it. The supercell has 64 atoms, and its images lie 11.3 Å apart. There, at one mean-value k-point, away from Γ, VASP relaxed 113 defect structures with PBEsol, and then, with r²SCAN, each defect's best at each charge that it held. A relaxation stops, often at its first step in the second functional, once it is predicted to gain under 4 meV more in the first or 8 meV in the second, and that gain is counted. One that runs out of steps may have up to 50 meV left. The size correction (after Kumagai and Oba) uses a static permittivity of 8.9 to 9.4 by axis.", "A limit is the Fermi level at which the first of these native defects costs nothing, and says nothing of whether a dopant dissolves or is shallow.", "The remaining notes are on the crystal's structure and ground state.", "r²SCAN puts Cu's and Ag's filled d levels too high, so such a compound's gap is typically 0.6 to 1.1 eV too narrow, and can close."], "structure": {"cell": {"a": 3.989, "c": 11.963}, "sites": [["Ag", "1a", 0, 0, 0], ["Al", "1d", 0, 0, 0.5], ["Al", "2f", 0.5, 0.5, 0.2622], ["As", "2g", 0, 0.5, 0.3806], ["Se", "2g", 0, 0.5, 0.8536]], "relaxed_in": "r²SCAN", "starting_structure": "a calculated one, made by putting other elements into a structure from the Materials Project or the Crystallography Open Database and relaxing it with the learned potential PET-OMat"}, "values": {"host_band_gap_eV": 2.06, "p_type_limit_above_valence_band_eV": 0.35, "n_type_limit_below_conduction_band_eV": 0.97, "growth_for_these_limits": "the best for each doping"}, "ground_state": {"method": "r²SCAN", "program": "our DFT code", "energy_above_hull_meV_per_atom": 18, "magnetic_order": "none"}, "notes_on_the_results": {"notes": ["Aligned by the mean electrostatic potential, HSE06's valence-band top lies 0.34 eV below r²SCAN's, and its conduction-band bottom 0.08 eV above r²SCAN's, whose gap is 1.64 eV with the supercell's settings. The chemical potentials are bounded by the crystal's competing phases, calculated in our DFT code with r²SCAN at 0 K. Any lower form of its own formula is ignored. These energies put the crystal 18 meV per atom above its competing phases of other formulas, which is within the functional's error, so it is taken as level with them, which narrows the chemical potentials' range or fixes them.", "p-type limit: 0.35 eV, counted from the valence-band top into the gap. With the Fermi level there, Se on As (+) costs nothing. This is with chemical potentials, counted from the elements at 0 K, of 0.00 eV for Ag, −1.25 eV for Al, 0.00 eV for As and −0.85 eV for Se, in equilibrium with elemental Ag, elemental As, solid AlAs from the Materials Project and solid AgAlSe₂ from the Materials Project.", "In that growth, with the Fermi level at the valence-band top, the formation energies, in the order in which the donors would pin it, are −0.35 eV for Se on As (+), −0.38 eV for Al on Ag (2+), 0.84 eV for As on Al (2+), 0.45 eV for interstitial Ag (+), 0.58 eV for As on Al (+, spin 1/2), 1.22 eV for As on Ag (2+), 2.07 eV for interstitial Al (3+), 1.56 eV for the Se vacancy (2+), 1.58 eV for interstitial As (2+, spin 1/2), 2.45 eV for interstitial As (3+), 2.18 eV for interstitial Al (2+, spin 1/2), 1.11 eV for Al on Ag (+, spin 1/2), 3.57 eV for Al on Se (3+), 2.48 eV for Ag on As (2+), 1.29 eV for As on Ag (+, spin 1/2), 1.42 eV for Ag on Se (+), 3.33 eV for Al on Se (2+, spin 1/2), 1.85 eV for interstitial As (+), 2.11 eV for Se on Ag (+), 2.13 eV for Se on Al (+), 2.75 eV for the Se vacancy (+, spin 1/2), 3.06 eV for Ag on As (+, spin 1/2), 3.18 eV for Al on Se (+) and 3.35 eV for the As vacancy (+). Where a defect costs more at a greater charge, by these energies it never takes that charge with the Fermi level in the gap. Se on As (+) has 4 Al at 2.54 Å, where As had 4 Al at 2.45 Å.", "n-type limit: 0.97 eV, counted from the conduction-band bottom into the gap. With the Fermi level there, the Ag vacancy (−) costs nothing. This is in the same growth.", "In that growth, with the Fermi level at the conduction-band bottom, the formation energies, in the order in which the acceptors would pin it, are −0.97 eV for the Ag vacancy (−), −0.34 eV for As on Se (−), −0.61 eV for Ag on Al (2−), −0.23 eV for the Al vacancy (3−), 0.44 eV for the Al vacancy (2−, spin 1/2), 0.73 eV for the Se vacancy (2−), 2.85 eV for Ag on Se (3−), 0.95 eV for the Se vacancy (−, spin 1/2), 2.14 eV for interstitial Se (2−), 4.35 eV for the As vacancy (4−, spin 1/2), 2.20 eV for Ag on Se (2−, spin 1/2), 3.37 eV for interstitial As (3−), 3.40 eV for the As vacancy (3−), 5.26 eV for Ag on As (4−), 2.65 eV for interstitial As (2−, spin 1/2), 4.40 eV for Al on Se (3−), 4.56 eV for Ag on As (3−, spin 1/2), 1.52 eV for interstitial As (−), 3.54 eV for Ag on As (2−), 3.57 eV for the As vacancy (2−, spin 1/2), 1.88 eV for Ag on Se (−), 3.90 eV for Al on As (2−), 2.33 eV for interstitial Se (−, spin 1/2), 2.81 eV for Al on Se (−), 3.51 eV for the As vacancy (−), 3.54 eV for Ag on As (−, spin 1/2) and 4.37 eV for Al on As (−, spin 1/2). Where a defect costs more at a greater charge, by these energies it never takes that charge with the Fermi level in the gap. Around the Ag vacancy (−), its 4 nearest Se (at first 2.65 Å away) move about 0.15 Å inwards.", "The As vacancy (3+), the As vacancy (2+), Se on Ag (3+), Se on Ag (2+), Se on Al (3+), Se on Al (2+), As on Ag (4+), As on Ag (3+), Ag on Se (3+), Ag on Se (2+), Ag on As (4+), Ag on As (3+), Al on Se (5+), Al on Se (4+) and Ag on Al (−) are left out, since each doesn't hold that charge here, and takes electrons from the valence band or from distant atoms. Al on Se (2−) is left out, since it doesn't hold that charge here, and gives electrons to the conduction band or to distant atoms. Whether a defect holds a charge was tested only in PBEsol or r²SCAN, so a state that is left out might be held with the Fermi level between r²SCAN's band edge and HSE06's. A hole or an electron in a wide orbital that is made of a band's own states is taken to move with that band's edge from r²SCAN to HSE06. The formation energies above include that change, which is 0.69 eV for As on Al (2+), 0.15 eV for Ag on Se (3−), 0.08 eV for Ag on Se (2−, spin 1/2) and 0.15 eV for Al on Se (3−)."]}, "run_times": {"this_property": ["Our DFT code, r²SCAN single point (8 atoms, 50 k-points): 8 s on 4 vCPUs (AMD EPYC).", "Our DFT code, HSE06 single point with band energies (8 atoms, 50 k-points, bands at 2 k-points): 29 s on 16 vCPUs (AMD EPYC).", "Our DFT code, r²SCAN single point with band energies (8 atoms, 150 k-points, bands at 4 k-points): 11 s on 4 vCPUs (AMD EPYC).", "Our DFT code, r²SCAN DFPT Γ-point phonons, permittivity and Born charges with their ground state (8 atoms, 100 k-points, further k-points of its own for the field's response): 30 s on 16 vCPUs (AMD EPYC).", "pydefect, finite-size charge corrections, 164 runs: 2 to 5 s each on 4 vCPUs, summing to 7.0 min.", "Its runs, timed or not, include those on the perfect crystal, and any on an element, but not those behind its hull of competing phases."]}}